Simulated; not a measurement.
{"material": "amorphous Al₄₇Y₂₆Si₁₄B₁₃ oxynitride with 32% N", "nominal_atomic_percent": {"Al": 19.97, "B": 5.52, "N": 18.4, "O": 39.11, "Si": 5.95, "Y": 11.05}, "how_its_cells_were_made": "The learned potential PET-MAD-S 1.6 cooled 6 melts of about 100 atoms (starting temperature 4000 to 4200 K) at 110 to 120 K/ps, with its pressure corrected to DFT's, to 45% of their starting temperature, and then to 300 K in a few ps. VASP, in r²SCAN+rVV10 without spin, then relaxed each glass's atoms and volume at 0 K. Springs kept the hot anions from pairing. So fast a quench leaves more disorder than a real glass has, and the composition may really crystallise or unmix.", "caution": "Some of these results are doubtful; see the notes after them.", "cell": "Number 1 of 6. One cell's values scatter about the glass's.", "atoms_in_the_cell": {"Al": 20, "B": 5, "N": 18, "O": 39, "Si": 6, "Y": 11}, "structure": {"method": "A learned potential's quench, last relaxed in r²SCAN+rVV10 by our DFT code.", "cubic_cell_side_angstrom": 10.548, "positions_angstrom": {"Al": [[0.43, 5.02, 2.16], [1.99, 1.0, 4.4], [8.68, 7.0, 3.23], [7.38, 2.39, 3.22], [3.03, 1.05, 2.04], [3.18, 8.85, 0.72], [1.46, 3.94, 4.84], [8.52, 9.75, 0.18], [4.4, 5.25, 9.08], [0.99, 10.4, 6.94], [9.8, 2.71, 5.4], [8.03, 7.1, 6.38], [9.93, 2.55, 8.6], [1.12, 5.4, 8.42], [10.48, 8.68, 4.79], [3.02, 4.19, 1.22], [10.22, 7.75, 8.41], [0.17, 7.34, 0.62], [4.34, 3.35, 3.74], [7.55, 2.03, 10.25]], "B": [[0.57, 0.68, 9.44], [5.12, 2.63, 8.74], [6.7, 0.59, 4.9], [2.1, 9.38, 9.04], [5.53, 7.61, 4.85]], "N": [[1.33, 0.42, 2.77], [6.8, 0.63, 3.57], [3.35, 8.66, 9.36], [1.82, 0.04, 9.72], [3.62, 1.65, 3.71], [1.73, 5.87, 4.83], [7.82, 2.73, 1.38], [6.13, 3.44, 4.25], [0.03, 0.83, 8.13], [1.43, 8.49, 1.37], [2.63, 0.05, 5.97], [6.48, 0.72, 6.22], [4.45, 8.6, 4.45], [8.48, 3.39, 9.44], [5.25, 6.23, 4.38], [9.49, 7.12, 5.04], [10.31, 4.38, 5.67], [4.11, 10.41, 1.16]], "O": [[4.99, 6.51, 7.86], [0.73, 3.72, 8.56], [5.41, 3.86, 8.17], [9.03, 2.32, 3.88], [7.7, 5.42, 3.29], [0.36, 6.5, 7.2], [7.25, 7.81, 2.58], [4.25, 7.71, 1.67], [0.17, 1.77, 10.24], [5.87, 2.05, 9.73], [10.06, 4.12, 0.99], [5.36, 6.14, 10.27], [0.5, 6.55, 9.62], [9.39, 8.26, 10.16], [4.25, 4.47, 2.4], [2.42, 2.51, 1.16], [9.76, 10.41, 1.22], [8.14, 6.14, 8.0], [8.91, 2.37, 6.93], [3.43, 8.09, 6.77], [7.34, 5.44, 5.83], [8.03, 0.46, 9.53], [1.13, 8.91, 8.09], [8.79, 8.44, 7.54], [7.79, 5.57, 0.5], [5.76, 8.85, 8.34], [1.75, 8.53, 4.67], [10.23, 10.06, 5.81], [4.11, 1.83, 8.23], [3.35, 3.72, 5.27], [0.97, 2.14, 5.28], [10.04, 6.52, 2.1], [6.64, 7.97, 5.58], [1.94, 5.58, 1.47], [6.82, 9.27, 0.39], [0.96, 3.69, 3.14], [9.98, 8.91, 3.16], [2.83, 5.35, 8.12], [3.65, 4.05, 10.15]], "Si": [[0.15, 5.98, 5.6], [4.38, 8.02, 8.12], [0.44, 9.68, 2.13], [3.15, 9.04, 5.43], [8.5, 4.12, 0.48], [6.6, 5.08, 4.45]], "Y": [[7.6, 4.11, 7.47], [5.75, 9.43, 2.56], [3.63, 5.75, 6.1], [5.25, 10.41, 9.8], [2.71, 7.1, 3.1], [7.13, 7.22, 9.53], [5.91, 6.08, 1.83], [4.43, 1.59, 5.95], [2.31, 2.43, 9.49], [8.44, 0.05, 7.22], [10.33, 2.07, 1.99]]}}, "density": {"method": "The volume that VASP's r²SCAN+rVV10 gave after the learned potential's quench.", "known_error": "It was 4% from the measured density (root mean square) in 45 oxide glasses and dense films.", "g_per_cm3": 3.7}, "thermal_conductivity": {"method": "Calculated by the harmonic theory of Allen and Feldman, in r²SCAN+rVV10 without spin, by our plane-wave PAW DFT code. That relaxed the cell's atoms again at its volume, to 0.003 eV/Å, and found its force constants by perturbation theory, at 500 eV and Γ. They were interpolated to 4×4×4 wavevectors, with the long-ranged forces of the Born charges. A mode's diffusivity sums its couplings to the others by the heat flux, and we gave that sum's delta function a Gaussian's standard deviation of 1.5 meV, which is four spacings of the lower half of the modes. The modes have Bose–Einstein statistics, and the structure is frozen at every temperature. Anharmonicity, the long free paths of sound waves, any electrons' heat and a film's interfaces are left out.", "known_error": "It usually reads low, and it failed its check on films. For about 55 bulk oxide glasses at room temperature, it gave a median 0.8 of the measured value, and 0.65 to 1.1 for eight in ten. About a quarter of those were measured as diffusivities, which we multiplied by our own heat capacities. For 19 oxide and nitride films the median was 0.8 too, but that range was 0.5 to 1.6, and it predicted the changes between one laboratory's films no better than assuming none. In–Zn and In–Ga–Zn oxides read 0.45 to 0.75, and no oxide of Hf or Zr could be checked. Other temperatures are nearly unchecked, and the cold values can be much lower still, as Si₃N₄'s was at 100 K.", "at_300_k_w_per_m_k": 0.994, "along_x_y_and_z_at_300_k_w_per_m_k": [0.91, 1.03, 1.04], "by_temperature_w_per_m_k": {"100 K": 0.443, "150 K": 0.651, "200 K": 0.804, "250 K": 0.914, "300 K": 0.994, "400 K": 1.1, "500 K": 1.16, "600 K": 1.19}}, "dielectric_response": {"method": "Perturbation theory in r²SCAN+rVV10 by our DFT code, on a shifted 2×2×2 mesh, with the ions' part from the harmonic modes at Γ. One soft mode can dominate that part in a cell.", "known_error": "These weren't themselves checked against measurements. In 356 oxide cells both constants were a median 2% above those of a method in VASP, whose static constant erred by about 25% against measured oxides. That one was 1.6 to 1.8 times too high for five of nine films with much La or Zr, and only 0.4 to 0.6 of the four highest measured constants, those of Nb₂O₅, SrTa₂O₆, LaLuO₃ and a bismuth borate.", "electronic_dielectric_constant": 3.57, "static_dielectric_constant": 11.1, "mean_born_charges_e": {"Al": 2.74, "B": 1.83, "N": -2.35, "O": -2.06, "Si": 3.06, "Y": 3.66}}, "notes_on_the_results": {"caution": ["In this cell, as last relaxed in r²SCAN+rVV10 by our DFT code, boron has only two neighbours within 2 Å at 1 of 5 sites. The learned potential's fast quench often leaves such atoms, which a real glass needn't have. In r²SCAN+rVV10, cells with them typically have a harmonic mode at 1,800 to 2,100 cm⁻¹, which cells without them lack."]}, "run_times": ["r²SCAN+rVV10 relaxation, perturbation theory with a field and Allen–Feldman sums in our DFT code (99 atoms): 370 s on 16 vCPUs (AMD EPYC)."]}